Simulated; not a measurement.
{"formula": "Pb2ScAlSe5", "space_group": "Cmc2_1", "property": "Bader charges", "method": {"name": "r²SCAN+rVV10, with Bader's analysis of the density", "program": "our DFT code", "known_error": "In our tests on over 100 crystals, our DFT code's and VASP's mean charges of an element differed by 0.01 e in the median, and by about 0.3 e at most, in perchlorates, where our DFT code's match a calculation with all the electrons."}, "notes": ["Sites are numbered by element in the order of the structure's list, and are given only where an element's atoms differ by 0.05 e or more.", "A Bader charge is not an oxidation state: in a salt it's usually smaller, and in an alloy it also counts how the atoms share the space.", "Our own script averages the atoms' charges, and gives any maximum of the density on a bond between two like atoms of a non-metal or metalloid to those atoms.", "The values leave out spin–orbit coupling.", "The remaining notes are on the crystal's structure and ground state.", "Without spin–orbit coupling, the gap in r²SCAN+rVV10 of a compound of Pb, Bi or Po can be far wider than the real one, as it is in PbTe and Bi₂Te₃.", "With spin–orbit coupling a gap in r²SCAN+rVV10 is usually too narrow, so it needn't be nearer the real one than the gap without."], "values": {"mean_charges_e": {"Pb": 1.0, "Sc": 1.8, "Al": 2.22, "Se": -1.21}, "charges_of_unlike_sites_e": {"Se1": -1.44, "Se2": -1.09, "Se3": -1.34, "Se4": -1.0, "Se5": -1.16}, "mean_basin_volumes_Å3": {"Pb": 25.1, "Sc": 10.9, "Al": 6.1, "Se": 32.6}}, "structure": {"cell": {"a": 3.952, "b": 17.922, "c": 12.99}, "sites": [["Pb", "4a", 0, 0.122, 0], ["Pb", "4a", 0, 0.1316, 0.3497], ["Sc", "4a", 0, 0.2016, 0.7053], ["Al", "4a", 0, 0.4404, 0.1052], ["Se", "4a", 0, 0.0435, 0.7116], ["Se", "4a", 0, 0.296, 0.3475], ["Se", "4a", 0, 0.3106, 0.0595], ["Se", "4a", 0, 0.3498, 0.6892], ["Se", "4a", 0, 0.4942, 0.4491]], "relaxed_in": "r²SCAN+rVV10", "starting_structure": "a calculated one from the Alexandria database"}, "ground_state": {"method": "r²SCAN+rVV10", "program": "our DFT code", "energy_above_hull_meV_per_atom": 0, "magnetic_order": "none"}, "run_times": {"this_property": ["Our DFT code, r²SCAN+rVV10 single point with Bader charges (18 atoms, 120 k-points): 41 s on 16 vCPUs (Intel Xeon)."]}}